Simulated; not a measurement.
{"formula": "Li3Pd", "space_group": "Fm-3m", "property": "surface energy and work function", "of": {"face": "(1 1 0)", "termination": "Li3Pd, with Li3Pd at 2.17 Å beneath it as cut"}, "method": {"name": "r²SCAN on a slab", "program": "dft", "known_error": "In our r²SCAN tests, work functions were 0.2 eV too low on average and up to 0.7 (37 faces of 16 crystals), and five elements' mean surface energies within 21% of measurement; compounds' are untested."}, "notes": ["The surface stress is rough: in our test on one face of a metal, it went from 0.8 to 1.9 N/m with the mesh and the thickness.", "The cut breaks 30.0 Li–Li (2.66 to 3.07 Å) and 30.0 Li–Pd (2.66 to 3.07 Å) bonds per nm², for the two new faces together.", "The slab is bare and stoichiometric. A learned potential (PET-OMat) chose its cut and starting positions, from which r²SCAN relaxed it. A reconstruction may have been missed, and no other thickness was tried."], "structure": {"cell": {"a": 6.14}, "sites": [["Li", "4a", 0, 0, 0], ["Li", "8c", 0.25, 0.25, 0.25], ["Pd", "4b", 0.5, 0.5, 0.5]], "relaxed_in": "r²SCAN", "starting_structure": "a measured one from the Crystallography Open Database", "slab": {"atoms": 28, "thickness_A": 15.2, "surface_cell": {"a": 4.34, "b": 6.14, "gamma": 90.0}}}, "values": {"surface_energy_J_per_m2": 0.7, "work_function_eV": 3.2, "tensile_surface_stress_averaged_over_directions_N_per_m": 0.5, "outer_atoms_move_out_from_slab_middle_A": {"Li": {"least": -0.2, "greatest": 0.29}, "Pd": -0.29}}, "ground_state": {"method": "r²SCAN", "program": "dft", "energy_above_hull_meV_per_atom": 6, "magnetic_order": "none"}, "run_times": {"this_property": ["The learned potential PET-OMat, first guess at the structure, which DFT may not use (4 atoms): 11 s on 4 vCPUs (AMD EPYC).", "The learned potential PET-OMat, screening and relaxations of candidate slabs, 3 runs (at most 112 atoms): from 18 s (1 face) to 3.4 min (8 faces) on 16 vCPUs, summing to 4.5 min.", "r²SCAN relaxation in a fixed cell, 2 runs (cell with vacuum): 14 s (20 atoms, 81 k-points, 4 steps) and 20 s (28 atoms, 54 k-points, 5 steps) on 16 vCPUs (AMD EPYC).", "r²SCAN single point, 2 runs (cell with vacuum): 11 s (20 atoms, 169 k-points) and 17 s (28 atoms, 117 k-points) on 16 vCPUs (AMD EPYC).", "r²SCAN single point (4 atoms, 3,718 k-points): 24 s on 4 vCPUs (AMD EPYC).", "r²SCAN single point, 7 runs: from 15 s (16 atoms, 169 k-points, cell with vacuum) to 75 s (40 atoms, 91 k-points, cell with vacuum) on 4 vCPUs, summing to 4.7 min.", "r²SCAN relaxation in a fixed cell (16 atoms, 81 k-points, cell with vacuum, 4 steps): 17 s on 4 vCPUs (Intel Xeon 6975P-C).", "r²SCAN relaxation in a fixed cell, 2 runs (45 k-points, cell with vacuum, 5 steps): 35 s (40 atoms) and 39 s (32 atoms) on 16 vCPUs (AMD EPYC).", "Together these used 2.2 vCPU-hours.", "These runs were for 5 cuts of its faces together."]}}